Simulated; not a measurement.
{"formula": "Si", "space_group": "Fd-3m", "property": "a dopant's or impurity's charge states, levels and formation energy", "of": {"defect": "interstitial V"}, "series": ["Guests between the atoms in Si (Fd-3m)", "V between the atoms in different crystals"], "results": {"r²SCAN": {"method": {"name": "r²SCAN supercell at one k-point, searched from several starting structures in PBEsol, corrected for its size, and set against HSE06's band edges, with the energies of the states that are stable or nearly so from a larger supercell of 128 atoms at four k-points", "program": "VASP 6.6.1 for the supercells and the alignment of the band edges, and our DFT code for the host's permittivities, gap in HSE06 and competing phases, with our own scripts for the search, the relaxations and the size correction", "known_error": "As it's run here, against 10 measured levels of interstitials (all in Si or Ge), this method was 0.08 eV off on average, or 7% of the gap (18% at worst), where guessing mid-gap is 27% off. Any that it didn't find in the gap (2) count as at its edge. That passed our mark. The tests of the method as it's run here weren't blind: the calculation, and our rules for which values count, were refined after results on those cases had been seen, though nothing was fitted to them. Formation energies were checked only for 8 interstitial 3d metals in Si, and were 0.43 eV (16%) from measured ones on average, and mostly too low.", "formation_energies": "They are VASP's, all lowered by 0.03 eV, which is our DFT code's difference from it on single points at a charge of +1, each with its own elements. That is because VASP's PAW files here are lighter."}, "values": {"host_band_gap_in_HSE06_eV": 1.14, "stable_charges": [2, 1, 0, -1], "transition_levels": [{"charges": "+2/+1", "above_valence_band_eV": 0.43, "below_conduction_band_eV": 0.71}, {"charges": "+1/0", "above_valence_band_eV": 0.86, "below_conduction_band_eV": 0.28}, {"charges": "0/-1", "above_valence_band_eV": 1.13, "below_conduction_band_eV": 0.01}], "formation_energy_with_fermi_level_at_valence_band_top_eV": {"+2": 1.95, "+1": 2.37, "0": 3.23, "-1": 4.36}, "formation_energy_with_fermi_level_in_mid_gap_eV": 2.94, "growth_for_these_energies": {"favours_the_defect": "most", "chemical_potentials_from_elements_at_0_K_eV": {"V": -1.39}, "in_equilibrium_with": ["solid VSi₂ from the Materials Project"]}, "unpaired_electrons": {"+2": 3, "+1": null, "0": null, "-1": 0}, "capture_of_a_carrier": {"check_of_the_relaxation_energy": {"method": "r²SCAN in VASP, on its own structures, corrected for each cell's size", "in_the_first_supercell_at_one_k_point_eV": 0.03, "in_128_atoms_with_four_k_points_eV": 0.03}, "charge_before": 2, "captures": "electron", "zero_phonon_line_eV": 0.71, "relaxation_energy_eV": 0.03, "mean_phonon_energy_meV": null, "huang_rhys_factor": null, "classical_barrier_to_nonradiative_capture_eV": null, "emission_peak_if_radiative_eV": 0.68, "emission_width_at_300_K_eV": 0.09}}, "bader_charges": {"method": "Bader's partition of r²SCAN's density in our DFT code, on VASP's structures and spins, in units of e. They are usually much smaller than formal charges.", "doubt": "For this defect, or for many in silicon, our DFT code warned of the partition, or left some electrons in basins without a nucleus. So all these charges may be far off.", "by_the_cell's_charge": {"+2": {"guest": 1.01, "nearest_neighbours": [{"element": "Si", "count": 10, "mean_charge": -0.23, "in_the_perfect_crystal": 0.0}]}, "+1": {"guest": 0.93, "nearest_neighbours": [{"element": "Si", "count": 10, "mean_charge": -0.22, "in_the_perfect_crystal": 0.0}]}, "0": {"guest": 0.78, "nearest_neighbours": [{"element": "Si", "count": 10, "mean_charge": -0.18, "in_the_perfect_crystal": 0.0}]}, "−1": {"guest": 0.71, "nearest_neighbours": [{"element": "Si", "count": 10, "mean_charge": -0.16, "in_the_perfect_crystal": 0.0}]}}}, "second_code": {"method": "Our DFT code repeated the stable states in r²SCAN as single points on VASP's structures and spins, with its own PAW files and its own energies of the elements. It then searched each for a lower electronic state, with the spin free and the atoms held. The structures, the band edges, any change in a larger supercell and any hydrogen-like estimate are taken from the first calculation, so those aren't checked.", "levels_above_valence_band": {"(+2/+1)": {"VASP_eV": 0.43, "dft_eV": 0.43, "difference_as_percent_of_the_gap": 0.4}, "(+1/0)": {"VASP_eV": 0.86, "dft_eV": 0.85, "difference_as_percent_of_the_gap": -1.1}, "(0/−1)": {"VASP_eV": 1.13, "dft_eV": 1.13, "difference_as_percent_of_the_gap": -0.2}}, "formation_energy_from_the_elements_in_mid_gap": {"VASP_eV": 1.58, "dft_eV": 1.55, "difference_as_percent": -1.8}, "search_by_charge": {"+2": "It found no state more than 0.05 eV lower.", "+1": "It found no state more than 0.05 eV lower.", "0": "It found no state more than 0.05 eV lower.", "−1": "It found no state more than 0.05 eV lower."}}, "g0w0": {"method": "Our DFT code ran G₀W₀ from r²SCAN, without spin–orbit coupling, on the host's own cell, with a k-mesh of 5×5×5, and on the defect's closed shells, with the supercell's 54 sites and one k-point. A closed shell's quasiparticle gives the level with the atoms held, and our own code corrects that for the cell's size, taking its charge as a point. VASP's energy of the relaxation that follows is added where an electron leaves, and subtracted where one arrives. A level that takes several electrons at once is the mean of its steps. These levels weren't converged in the cell's size or checked against measurements, and a d or f level can depend strongly on the functional from which G₀W₀ starts.", "host's_gap_eV": 1.29, "levels": {"(0/−1)": {"r²SCAN's_level_as_percent_of_HSE06's_gap": 99, "G₀W₀'s_level_above_its_valence_band_eV": 1.22, "as_percent_of_its_gap": 94, "steps": [{"from_charge": -1, "to_charge": 0, "G₀W₀'s_level_with_the_atoms_held_eV": 1.23, "r²SCAN's_relaxation_energy_eV": 0.07, "change_in_a_larger_supercell_eV": -0.08}]}}}}, "HSE06": {"method": {"name": "HSE06 supercell at one k-point, with the atoms relaxed from where r²SCAN left them after a search in PBEsol, and corrected for its size, with r²SCAN's changes of energy in a larger supercell of 128 atoms at four k-points", "program": "Our DFT code, after the semilocal runs in VASP 6.6.1, with our own scripts for the search, the relaxations and the size correction", "known_error": "As it's run here, against 9 measured levels of interstitials (all in Si or Ge), this method was 0.13 eV off on average, or 12% of the gap (28% at worst), where guessing mid-gap is 26% off. Any that it didn't find in the gap (2) count as at its edge. That missed our pass mark, since it lacked over a fifth of the levels. It gave no value for 1 more. The tests of the method as it's run here weren't blind: the calculation, and our rules for which values count, were refined after results on those cases had been seen, though nothing was fitted to them."}, "values": {"host_band_gap_eV": 1.14, "stable_charges": [2, 1, 0], "transition_levels": [{"charges": "+2/+1", "above_valence_band_eV": 0.41, "below_conduction_band_eV": 0.73}, {"charges": "+1/0", "above_valence_band_eV": 1.06, "below_conduction_band_eV": 0.08}], "capture_of_a_carrier": {"check_of_the_relaxation_energy": {"method": "r²SCAN in VASP, on its own structures, corrected for each cell's size", "in_the_first_supercell_at_one_k_point_eV": 0.03, "in_128_atoms_with_four_k_points_eV": 0.03}, "charge_before": 2, "captures": "electron", "zero_phonon_line_eV": 0.73, "relaxation_energy_eV": 0.02, "mean_phonon_energy_meV": null, "huang_rhys_factor": null, "classical_barrier_to_nonradiative_capture_eV": null, "emission_peak_if_radiative_eV": 0.71, "emission_width_at_300_K_eV": 0.08}}}, "DD-RSH-CAM": {"method": {"name": "DD-RSH-CAM supercell at one k-point, with the atoms relaxed from where r²SCAN left them after a search in PBEsol, and corrected for its size, with r²SCAN's changes of energy in a larger supercell of 128 atoms at four k-points", "program": "Our DFT code, after the semilocal runs in VASP 6.6.1, with our own scripts for the search, the relaxations and the size correction", "known_error": "As it's run here, against 9 measured levels of interstitials (all in Si or Ge), this method was 0.23 eV off on average, or 20% of the gap (54% at worst), and mostly too high, where guessing mid-gap is 26% off. Any that it didn't find in the gap (2) count as at its edge. That missed our pass mark, since it lacked over a fifth of the levels. It gave no value for 1 more. The tests of the method as it's run here weren't blind: the calculation, and our rules for which values count, were refined after results on those cases had been seen, though nothing was fitted to them."}, "values": {"host_band_gap_eV": 1.09, "stable_charges": [2, 1, 0], "further_charges_may_be_stable": true, "transition_levels": [{"charges": "+2/+1", "above_valence_band_eV": 0.55, "below_conduction_band_eV": 0.54}, {"charges": "+1/0", "above_valence_band_eV": null, "below_conduction_band_eV": null}], "capture_of_a_carrier": {"check_of_the_relaxation_energy": {"method": "r²SCAN in VASP, on its own structures, corrected for each cell's size", "in_the_first_supercell_at_one_k_point_eV": 0.07, "in_128_atoms_with_four_k_points_eV": 0.03}, "charge_before": 1, "captures": "hole", "zero_phonon_line_eV": 0.55, "relaxation_energy_eV": 0.06, "mean_phonon_energy_meV": null, "huang_rhys_factor": null, "classical_barrier_to_nonradiative_capture_eV": null, "emission_peak_if_radiative_eV": 0.49, "emission_width_at_300_K_eV": 0.13}}}}, "agreement": "The functionals r²SCAN, HSE06 and DD-RSH-CAM agree that this defect can turn positive (a donor level), but not on whether it can also turn negative (an acceptor level): in r²SCAN it is stable at a charge of +2, +1, 0 and −1; in HSE06 and DD-RSH-CAM at +2, +1 and 0. A level counts here however deep it is, and needn't dope the crystal. Further charges may be stable in DD-RSH-CAM. Of the levels that can be compared, (+1/0) differs most: r²SCAN and HSE06 put it 75% and 93% of the way up their gaps, and differ by 18% of the gap. Levels that aren't settled in DD-RSH-CAM are left out of this comparison, and may differ more. These results aren't independent: the hybrids start from r²SCAN's structures and spins, or from each other's, and try no other charge, and r²SCAN takes HSE06's band edges.", "formation_energy_from_the_elements_in_mid_gap": {"about": "The guest comes from its element at 0 K, and any atom that it replaces returns to its own, so no compound limits their chemical potentials. The Fermi level is in the middle of HSE06's gap, and each method has its own lowest charge there. The elements have r²SCAN's structures and magnetic orders in each method, but for weak moments and moves worth under 0.05 eV, and any change that r²SCAN found in a larger supercell is added in each. Unless it's noted otherwise, the r²SCAN and rev-vdW-DF2 values are VASP's, shifted by our DFT code's difference from it on single points in r²SCAN. The HSE06 value comes from the same code and supercells as its levels, with no dispersion forces. The rev-vdW-DF2 value comes from single points in VASP on r²SCAN's structures and spins, at each charge within 0.5 eV of the lowest in r²SCAN. HSE06's and rev-vdW-DF2's formation energies haven't been checked against measurements. The charge in mid-gap is +1 in r²SCAN, +1 in HSE06, 0 in rev-vdW-DF2. HSE06's value rests on elemental V, and a hybrid is poorly suited to a metal with partly filled d bands.", "r²SCAN": {"program": "VASP, shifted towards our DFT code", "charge": 1, "energy_eV": 1.55}, "HSE06": {"program": "our DFT code", "charge": 1, "energy_eV": 1.1, "by_charge_with_fermi_level_at_valence_band_top_eV": {"+2": 0.11, "+1": 0.53, "0": 1.58}}, "rev-vdW-DF2": {"program": "VASP, shifted towards our DFT code", "charge": 0, "energy_eV": 1.94}, "agreement": {"on_the_sign": "they agree", "spread_eV": 0.84, "spread_as_percent_of_the_mean_size": 55}}, "explaining_quantities": {"about": "These are for the first supercell, and the charges that came out stable, except those whose energy is only an estimate. Each functional relaxes from the last one's structure, and stops once it's predicted to gain under 8 meV more (16 in r²SCAN, after its first step), so distances may be a few hundredths of an Å off its own minimum, or still the last one's. One k-point can split bonds that should be equal, by as much as 6% for a soft centre in a narrow gap, and so a splitting of that size doesn't show a real distortion. A guest's move off its site may be false too. Orbitals are Kohn–Sham ones at the supercell's one k-point, which misses the band edges, and count from that functional's own valence-band top with no correction for the cell's charge, so they aren't transition levels. The nearest atoms needn't all be bonded.", "host_band_edges_on_r²SCAN's_structure_with_the_mean_potentials_aligned": {"r²SCAN": {"valence_band_top_eV": 0.0, "conduction_band_bottom_eV": 0.79}, "HSE06": {"valence_band_top_eV": -0.26, "conduction_band_bottom_eV": 0.88}}, "host_static_permittivity_in_r²SCAN_principal_values": [11.7, 11.7, 11.7], "r²SCAN": {"moments_and_shares": "within VASP's atomic spheres", "by_charge": {"+2": {"nearest_atoms_Å": {"Si": [2.46, 2.46, 2.46, 2.46, 2.76, 2.76, 2.76, 2.76, 2.76, 2.77]}, "largest_move_of_a_host_atom_Å": 0.11, "the_cell's_moment_μB": 3, "moment_on_the_guest_μB": 2.08, "highest_filled_orbital": {"eV": -0.2, "percent_on_the_guest": 20}, "lowest_empty_orbital": {"eV": 0.59, "percent_on_the_guest": 70}}, "+1": {"is_settled": false, "no_atom_moved_in_this_functional": true, "nearest_atoms_Å": {"Si": [2.46, 2.46, 2.46, 2.47, 2.71, 2.73, 2.73, 2.73, 2.74, 2.76]}, "largest_move_of_a_host_atom_Å": 0.12, "the_cell's_moment_μB": 4, "moment_on_the_guest_μB": 2.41, "highest_filled_orbital": {"eV": 0.49, "percent_on_the_guest": 66}, "lowest_empty_orbital": {"eV": 0.78, "percent_on_the_guest": 66}}, "0": {"is_settled": false, "nearest_atoms_Å": {"Si": [2.36, 2.37, 2.46, 2.47, 2.7, 2.74, 2.74, 2.74, 2.75, 2.78]}, "largest_move_of_a_host_atom_Å": 0.11, "the_cell's_moment_μB": 1, "moment_on_the_guest_μB": 0.82, "highest_filled_orbital": {"eV": 0.51, "percent_on_the_guest": 61}, "lowest_empty_orbital": {"eV": 0.95, "percent_on_the_guest": 52}}, "-1": {"nearest_atoms_Å": {"Si": [2.36, 2.38, 2.43, 2.43, 2.73, 2.73, 2.73, 2.73, 2.74, 2.76]}, "largest_move_of_a_host_atom_Å": 0.06, "the_cell's_moment_μB": 0, "highest_filled_orbital": {"eV": 0.61, "percent_on_the_guest": 62}, "lowest_empty_orbital": {"eV": 1.21, "percent_on_the_guest": 38}}}}, "HSE06": {"moments_and_shares": "Hirshfeld's and Voronoi's, in our DFT code", "by_charge": {"+2": {"nearest_atoms_Å": {"Si": [2.47, 2.47, 2.48, 2.48, 2.75, 2.75, 2.75, 2.75, 2.76, 2.76]}, "largest_move_of_a_host_atom_Å": 0.12, "the_cell's_moment_μB": 3, "moment_on_the_guest_μB": 2.23, "highest_filled_orbital": {"eV": -0.29, "percent_on_the_guest": 5}, "lowest_empty_orbital": {"eV": 1.15, "percent_on_the_guest": 30}}, "+1": {"nearest_atoms_Å": {"Si": [2.47, 2.47, 2.47, 2.47, 2.72, 2.74, 2.75, 2.75, 2.75, 2.77]}, "largest_move_of_a_host_atom_Å": 0.12, "the_cell's_moment_μB": 4, "moment_on_the_guest_μB": 2.59, "highest_filled_orbital": {"eV": 0.39, "percent_on_the_guest": 38}, "lowest_empty_orbital": {"eV": 1.36, "percent_on_the_guest": 9}}, "0": {"nearest_atoms_Å": {"Si": [2.36, 2.37, 2.48, 2.48, 2.7, 2.74, 2.74, 2.74, 2.75, 2.77]}, "largest_move_of_a_host_atom_Å": 0.12, "the_cell's_moment_μB": 1, "moment_on_the_guest_μB": 1.01, "highest_filled_orbital": {"eV": 0.67, "percent_on_the_guest": 27}, "lowest_empty_orbital": {"eV": 1.47, "percent_on_the_guest": 14}}}}, "DD-RSH-CAM": {"moments_and_shares": "Hirshfeld's and Voronoi's, in our DFT code", "by_charge": {"+2": {"nearest_atoms_Å": {"Si": [2.48, 2.48, 2.49, 2.49, 2.76, 2.76, 2.76, 2.76, 2.76, 2.77]}, "largest_move_of_a_host_atom_Å": 0.14, "the_cell's_moment_μB": 3, "moment_on_the_guest_μB": 2.35, "highest_filled_orbital": {"eV": -0.29, "percent_on_the_guest": 3}, "lowest_empty_orbital": {"eV": 1.21, "percent_on_the_guest": 10}}, "+1": {"nearest_atoms_Å": {"Si": [2.47, 2.47, 2.48, 2.48, 2.73, 2.75, 2.75, 2.75, 2.75, 2.77]}, "largest_move_of_a_host_atom_Å": 0.13, "the_cell's_moment_μB": 4, "moment_on_the_guest_μB": 2.7, "highest_filled_orbital": {"eV": 0.26, "percent_on_the_guest": 37}, "lowest_empty_orbital": {"eV": 1.34, "percent_on_the_guest": 6}}}}}, "structure": {"host": {"relaxed_in": "r²SCAN", "relaxed_by": "our DFT code", "origin_choice": 2, "cell": {"a": 5.444}, "sites": [["Si", "8a", 0.125, 0.125, 0.125]], "starting_structure": "a measured one from the Crystallography Open Database"}, "defect_in_r²SCAN": {"supercell_vectors_Å": [[8.167, -8.167, 0.0], [8.167, 0.0, 8.167], [0.0, -8.167, 8.167]], "the_16_nearest_atoms_from_the_guest_by_charge_Å": {"+2": [["Si", 1.42, -1.42, 1.42], ["Si", -1.42, 1.42, 1.42], ["Si", -1.42, -1.42, -1.43], ["Si", 1.42, 1.42, -1.43], ["Si", 0.0, 2.76, 0.0], ["Si", 2.76, 0.0, 0.0], ["Si", 0.0, -2.76, 0.0], ["Si", -2.76, 0.0, 0.0], ["Si", 0.0, 0.0, -2.76], ["Si", 0.0, 0.0, 2.77], ["Si", -1.38, 4.08, -1.37], ["Si", 1.37, -4.09, -1.37], ["Si", -4.09, 1.37, -1.37], ["Si", 4.09, -1.38, -1.37], ["Si", -1.38, 1.38, -4.09], ["Si", 1.38, -1.38, -4.09]], "+1, not settled": [["Si", 1.42, -1.42, 1.43], ["Si", -1.42, 1.42, 1.43], ["Si", -1.42, -1.42, -1.44], ["Si", 1.42, 1.41, -1.44], ["Si", 0.0, 0.0, 2.71], ["Si", 2.73, -0.01, -0.02], ["Si", -0.01, 2.73, -0.02], ["Si", -2.73, 0.01, -0.02], ["Si", 0.01, -2.74, -0.02], ["Si", 0.0, 0.0, -2.76], ["Si", 1.36, 1.36, 4.06], ["Si", -1.36, -1.36, 4.06], ["Si", 1.37, 4.08, 1.35], ["Si", 4.08, 1.37, 1.35], ["Si", -1.37, -4.08, 1.35], ["Si", -4.08, -1.37, 1.35]], "0, not settled": [["Si", 1.35, 1.36, -1.37], ["Si", -1.36, -1.37, -1.38], ["Si", 1.42, -1.44, 1.41], ["Si", -1.43, 1.43, 1.41], ["Si", 0.0, 0.0, 2.7], ["Si", 2.74, -0.04, 0.01], ["Si", -0.03, 2.74, 0.01], ["Si", -2.74, 0.04, 0.01], ["Si", 0.03, -2.75, 0.01], ["Si", 0.0, 0.0, -2.78], ["Si", 4.07, 1.35, 1.37], ["Si", 1.35, 4.07, 1.37], ["Si", 1.35, 1.36, 4.08], ["Si", 4.07, -1.39, -1.35], ["Si", -1.36, -1.36, 4.08], ["Si", -1.38, 4.08, -1.35]], "-1": [["Si", 1.36, 1.36, -1.36], ["Si", -1.37, -1.37, -1.37], ["Si", -1.39, 1.39, 1.42], ["Si", 1.39, -1.39, 1.43], ["Si", -0.02, 2.73, 0.0], ["Si", 0.02, -2.73, 0.0], ["Si", 2.73, -0.02, 0.01], ["Si", -2.73, 0.03, -0.01], ["Si", 0.0, 0.0, -2.74], ["Si", 0.01, 0.0, 2.76], ["Si", -1.37, 1.36, -4.06], ["Si", 1.36, -1.37, -4.06], ["Si", 1.35, 4.06, 1.38], ["Si", -1.37, 4.07, -1.34], ["Si", 4.07, 1.35, 1.38], ["Si", 4.07, -1.38, -1.34]]}}}, "notes": {"on all the methods": ["Charges from +3 to −1 were calculated, in a supercell of 54 atoms whose images lie 11.5 Å apart. There, at one mean-value k-point, away from Γ, VASP relaxed 42 defect structures with PBEsol, and then, with r²SCAN, the best at each charge that the defect held. A relaxation stops, often at its first step in the second functional, once it is predicted to gain under 4 meV more in the first or 8 meV in the second (16 after its first step), and that gain is counted. One that runs out of steps may have up to 50 meV left. The size correction (after Kumagai and Oba) uses a static permittivity of 11.7. Of the structures in PBEsol, 24 began from random places, at charges of +2, +1, 0 and −1. Where PBEsol left other forms near the best there, the lowest few were relaxed in r²SCAN too. That stage found no clearly lower state that is counted.", "Only its likeliest places and some random ones were calculated, so a lower one may have been missed.", "A guest that takes a host atom's site, and leaves that atom between the others, can count as this defect too, but the search often misses such forms. The values aren't compared with those of the two as separate defects, which may cost less.", "Only the nearest neighbours are listed, so longer bonds may be left out.", "Every value leaves out spin–orbit coupling, which in r²SCAN narrows the host's gap by 0.02 eV (2%).", "The host was relaxed with its symmetry kept. On a coarser k-mesh that both codes took, VASP's gap with the supercell's PAW files differs from our DFT code's in HSE06 by +0.010 eV (+0.9%), and in DD-RSH-CAM by +0.034 eV (+3.1%).", "DD-RSH-CAM's share of exact exchange comes from the electronic permittivity in r²SCAN, and wasn't made self-consistent. Fitted to the screening in the random-phase approximation on r²SCAN's bands, its inverse range is 1.23 Å⁻¹.", "The search can still miss a lower structure. In 91 settled defects of a random sample, twelve further random starting structures at each charge that they held lowered the least energy at some Fermi level by over 0.1 eV in 11, in r²SCAN's first supercell. The median of those falls was 0.4 eV (17% of the gap), and the largest 1.9 eV. Counting unstable charges too, 27 of 424 states fell by over 0.1 eV. This record's values include no such further random structures.", "To scale any error here, 0.1 eV is 8.8% of this crystal's gap in HSE06. The tests and other runs of ours that the methods' notes cite mostly used earlier builds of the programs."], "on r²SCAN": ["Aligned by the mean electrostatic potential, HSE06's valence-band top lies 0.26 eV below r²SCAN's, and its conduction-band bottom 0.09 eV above r²SCAN's, whose gap is 0.79 eV with the supercell's settings. Unless it is said below, a deep level stays put while those edges move, so its depth changes by that edge's shift.", "With r²SCAN, VASP also relaxed the states that are stable or nearly so in a larger supercell, of 128 atoms whose images lie 15.4 Å apart, and corrected them likewise. That changed their energies by −0.05 eV at +2, 0.00 eV at +1, +0.05 eV at 0 and −0.03 eV at −1. In that cell they and the perfect crystal were last relaxed with four k-points in place of one, which by itself changed their energies by up to 0.05 eV. The results include those changes, while the structures and the relaxation that follows a capture are the first cell's. Any other charge takes the change of the nearest one that was repeated. Counting from the valence-band top, the first cell alone gave (+2/+1) at 0.38 eV; (+1/0) at 0.80 eV.", "At a charge of +2, with three unpaired electrons and 86% of the atoms' spin on one V, it has 10 Si at 2.46 to 2.77 Å. At a charge of +1, with four unpaired electrons and 90% of the atoms' spin on one V, it has 10 Si at 2.46 to 2.76 Å. At a charge of 0, with one unpaired electron and 79% of the atoms' spin on one V, it has 10 Si at 2.36 to 2.78 Å. At a charge of −1, it has 10 Si at 2.36 to 2.76 Å.", "From its element at 0 K, whatever else that would form, it costs 1.39 eV less.", "At a charge of +2 the defect can capture an electron from the conduction-band bottom, which frees 0.71 eV. The atoms then move, by 0.7 amu^½ Å in mass-weighted distance, and give 0.03 eV to phonons, so the emission peaks at 0.68 eV. They relax too little within the cell for the phonons' energy to be told from noise, but by a classical estimate the band is 0.09 eV wide at half its height at 300 K. As it came, that energy is 46 meV, for a Huang–Rhys factor of 0.7, which is only for information. The two states' parabolas cross 3.8 eV up, which is the classical barrier to capture without light. Any error in HSE06's gap passes into these energies. This isn't the light of a transition within V's own d or f shells, which wasn't calculated. With so little relaxation the barrier can't be told from noise either. In our tests of an earlier version of this method in GaN, emission peaks were 0.15 to 0.9 eV too low, or 4 to 26% of its gap.", "Where V has a partly filled d or f shell, its levels are less sure, since r²SCAN misplaces such a shell. The spin isn't settled, since in the first supercell, with two unpaired electrons the charge of +1 lies only about 0.04 eV higher than with four; and with five unpaired electrons the charge of 0 lies only about 0.07 eV higher than with one.", "These numbers aren't settled, and are only for information. With the Fermi level at the valence-band top, the formation energy came out at 3.04 eV at a charge of +3.", "The level (0/−1) lies inside r²SCAN's own conduction band, and would leave the gap if it moved with that edge to HSE06's. The level (0/−1) lies so near the conduction-band bottom that the charge −1 may not be stable.", "The chemical potentials rest on energies at 0 K in r²SCAN, by our DFT code, of the elements, the host and any competing phases, each relaxed within its symmetry and searched for lower magnetic states in small cells. Those phases were picked from lists of known and predicted crystals by earlier calculations and learned potentials' estimates, so one may have been missed. Unmeasured cells that seem to be only the host with a little of the guest weren't counted."], "on HSE06": ["Our DFT code then relaxed the perfect cell and ten of the defect's structures in HSE06, on the same lattice. The perfect cell's atoms hardly moved. The valence-band top is the perfect cell's highest level, moved by HSE06's step from its k-point to the true top, and the gap of 1.1 eV is HSE06's by our DFT code.", "At each structure's end our DFT code searched for a lower electronic state, with the net spin free. The atoms were held in that search, so it can miss a state that is lower only once they have moved. At a charge of +3 it found a state 0.72 eV lower, with a net moment of 2.0 μB, which isn't counted, since a carrier is in a band or a wide orbital there, which gains too much by exchange with itself in so small a cell.", "With r²SCAN, VASP also relaxed the states that are stable or nearly so in a larger supercell, of 128 atoms whose images lie 15.4 Å apart, and corrected them likewise. That changed their energies by −0.05 eV at +2, 0.00 eV at +1, +0.05 eV at 0 and −0.03 eV at −1. In that cell they and the perfect crystal were last relaxed with four k-points in place of one, which by itself changed their energies by up to 0.05 eV. HSE06 wasn't run in that cell, and its energies at those charges are given the same changes. Any other charge takes the change of the nearest one that was repeated.", "As the Fermi level rises through the gap, the defect's charge goes from +2 to +1, then 0. (+2/+1) lies 0.41 eV above the valence-band top and 0.73 eV below the conduction-band bottom. (+1/0) lies 1.06 eV above the valence-band top and 0.08 eV below the conduction-band bottom. No negative state was found to be stable in the gap (though the crossing (0/−1) lies only 0.12 eV inside the conduction band).", "Counting from the valence-band top, the study from r²SCAN's energies, in the same gap, has (+2/+1) at 0.43 eV; (+1/0) at 0.86 eV; (0/−1) at 1.13 eV.", "At a charge of +2, with three unpaired electrons and 74% of the atoms' spin on one V, it has 10 Si at 2.47 to 2.76 Å. At a charge of +1, with four unpaired electrons and 65% of the atoms' spin on one V, it has 10 Si at 2.47 to 2.77 Å. At a charge of 0, with one unpaired electron and 79% of the atoms' spin on one V, it has 10 Si at 2.36 to 2.77 Å.", "The defect's own relaxation in HSE06 gained 0.02 eV at +3, 0.01 eV at +2, 0.01 eV at +1, 0.00 eV at 0 and 0.00 eV at −1.", "At a charge of +2 the defect can capture an electron from the conduction-band bottom, which frees 0.73 eV. The atoms then move, by 0.5 amu^½ Å in mass-weighted distance, and give 0.02 eV to phonons, so the emission peaks at 0.71 eV. They relax too little within the cell for the phonons' energy to be told from noise, but by a classical estimate the band is 0.08 eV wide at half its height at 300 K. As it came, that energy is 45 meV, for a Huang–Rhys factor of 0.5, which is only for information. The two states' parabolas cross 5.0 eV up, which is the classical barrier to capture without light. Any error in HSE06's gap passes into these energies. This isn't the light of a transition within V's own d or f shells, which wasn't calculated. With so little relaxation the barrier can't be told from noise either. This hybrid's light, as it's calculated here, wasn't checked against measurement.", "Where V has a partly filled d or f shell, its levels are less sure, since its starting structures and spins come from semilocal functionals, and a hybrid too can misplace such a shell."], "on DD-RSH-CAM": ["Our DFT code then relaxed the perfect cell and ten of the defect's structures in DD-RSH-CAM, on the same lattice. The perfect cell's atoms hardly moved. The valence-band top is the perfect cell's highest level, moved by DD-RSH-CAM's step from its k-point to the true top, and the gap of 1.1 eV is DD-RSH-CAM's by our DFT code. DD-RSH-CAM's share of exact exchange falls from 100% at short range to 8% at long range, which is the inverse of the crystal's electronic permittivity, and is half way between at 0.4 Å.", "At each structure's end our DFT code searched for a lower electronic state, with the net spin free. The atoms were held in that search, so it can miss a state that is lower only once they have moved. At a charge of +3 it found a state 1.14 eV lower, with a net moment of 2.0 μB, which isn't counted, since a carrier is in a band or a wide orbital there, which gains too much by exchange with itself in so small a cell. At a charge of −1 it found a state 0.19 eV lower, with a net moment of 0.0 μB, which isn't counted, since a carrier is in a band or a wide orbital there, which gains too much by exchange with itself in so small a cell.", "With r²SCAN, VASP also relaxed the states that are stable or nearly so in a larger supercell, of 128 atoms whose images lie 15.4 Å apart, and corrected them likewise. That changed their energies by −0.05 eV at +2, 0.00 eV at +1, +0.05 eV at 0 and −0.03 eV at −1. In that cell they and the perfect crystal were last relaxed with four k-points in place of one, which by itself changed their energies by up to 0.05 eV. DD-RSH-CAM wasn't run in that cell, and its energies at those charges are given the same changes. Any other charge takes the change of the nearest one that was repeated.", "As the Fermi level rises through the gap, the defect's charge goes from +2 to +1, then 0. (+2/+1) lies 0.55 eV above the valence-band top and 0.54 eV below the conduction-band bottom. (+1/0) isn't settled: at a charge of 0, a further electron may well be held like the one before it, but this method can't show by how much. It isn't known whether the defect can turn negative.", "Counting from the valence-band top, the study from r²SCAN's energies, in HSE06's gap of 1.1 eV, has (+2/+1) at 0.43 eV; (+1/0) at 0.86 eV; (0/−1) at 1.13 eV. That puts (+2/+1) 0.71 eV, (+1/0) 0.28 eV and (0/−1) 0.01 eV below HSE06's conduction-band bottom.", "At a charge of +2, with three unpaired electrons and 78% of the atoms' spin on one V, it has 10 Si at 2.48 to 2.77 Å. At a charge of +1, with four unpaired electrons and 67% of the atoms' spin on one V, it has 10 Si at 2.47 to 2.77 Å.", "The defect's own relaxation in DD-RSH-CAM gained 0.03 eV at +3, 0.02 eV at +2, 0.02 eV at +1, 0.04 eV at 0 and 0.00 eV at −1.", "At a charge of +1 the defect can capture a hole from the valence-band top, which frees 0.55 eV. The atoms then move, by 0.6 amu^½ Å in mass-weighted distance, and give 0.06 eV to phonons, so the emission peaks at 0.49 eV. Of that relaxation, 0.02 eV is the correction for the cell's size. The motion and its forces are only those within the cell. They relax too little within the cell for the phonons' energy to be told from noise, but by a classical estimate the band is 0.13 eV wide at half its height at 300 K. As it came, that energy is 43 meV, for a Huang–Rhys factor of 1.3, which is only for information. The two states' parabolas cross 1.0 eV up, which is the classical barrier to capture without light. Any error in DD-RSH-CAM's gap passes into these energies. This isn't the light of a transition within V's own d or f shells, which wasn't calculated. With so little relaxation the barrier can't be told from noise either. This hybrid's light, as it's calculated here, wasn't checked against measurement.", "Where V has a partly filled d or f shell, its levels are less sure, since its starting structures and spins come from semilocal functionals, and a hybrid too can misplace such a shell.", "These further numbers aren't settled. Another state at a charge of 0 isn't counted, since a carrier has a wide orbital, which in so small a cell gains too much by exchange with itself. If it is counted, then by DD-RSH-CAM's own states, at +3, +2, +1, 0 and −1, (+1/0) lies 0.01 eV below the conduction-band bottom. The energy of so spread an electron depends on the cell. At its one k-point, the perfect crystal's lowest empty level lies 0.42 eV above the conduction-band bottom, and the electron gains up to 0.16 eV by exchange with itself."]}, "run_times": ["HSE06 single point, with a search for lower states, in our DFT code (54 atoms): 86 s on 8 vCPUs (AMD EPYC).", "HSE06 relaxation, with a search for lower states, in our DFT code (54 atoms): 32 s on 8 vCPUs (AMD EPYC).", "HSE06 band edges of the host in our DFT code (2 atoms): 4 s on 16 vCPUs (AMD EPYC).", "HSE06 relaxation, with a search for lower states, in our DFT code, 7 runs (55 atoms): 18 to 30 s each on one H200.", "HSE06 relaxation, with a search for lower states, in our DFT code, 3 runs (55 atoms): 22 to 29 s each on one H100.", "DD-RSH-CAM single point, with a search for lower states, in our DFT code (54 atoms): 83 s on 8 vCPUs (AMD EPYC).", "DD-RSH-CAM relaxation, with a search for lower states, in our DFT code (54 atoms): 36 s on 8 vCPUs (AMD EPYC).", "DD-RSH-CAM band edges of the host in our DFT code (2 atoms): 6 s on 16 vCPUs (AMD EPYC).", "DD-RSH-CAM relaxation, with a search for lower states, in our DFT code, 8 runs (55 atoms): 30 to 55 s each on one H200.", "DD-RSH-CAM relaxation, with a search for lower states, in our DFT code, 2 runs (55 atoms): 41 to 46 s each on one H100.", "HSE06 single point, with a search for lower states, in our DFT code (55 atoms): 17 s on one H200.", "DD-RSH-CAM single point, with a search for lower states, in our DFT code (55 atoms): 30 s on one H200.", "HSE06 single point of a reference in our DFT code (1 atoms): 14 s on 8 vCPUs (AMD EPYC).", "r²SCAN single point, with a search for lower states, in our DFT code, 5 runs (54 to 55 atoms): 21 to 61 s each on 8 vCPUs (AMD EPYC).", "r²SCAN single point of a reference in our DFT code (1 atoms): 3 s on 8 vCPUs (AMD EPYC).", "G₀W₀ of the host in our DFT code (2 atoms): 5 s on 16 vCPUs (AMD EPYC).", "G₀W₀ of a doped supercell in our DFT code (55 atoms): 31 s on 16 vCPUs (AMD EPYC)."]}